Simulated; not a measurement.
{"formula": "AlNSeBr3", "space_group": "P2_1/c", "property": "orbital make-up of the electronic states", "method": {"name": "r²SCAN+rVV10, with Löwdin's projections of the states", "program": "our DFT code", "known_error": "In our tests on 61 crystals, our DFT code and VASP agreed within 0.05 eV on a centre and 1 point on a share nine times in ten, but another choice of orbitals often changes a share by 10 to 60% of itself, and typically moves a centre by 0.1 eV, or by 0.3 for an early metal's d and 0.7 for a metal's p."}, "notes": ["Our DFT code projects the states on free atoms' orbitals, made orthogonal by Löwdin's method, and our own script averages over energy, so counts and shares are approximate.", "A shell's centre is the mean energy of the middle 80% of its filled states, over all its element's atoms, and its marks are the means around their 10% and 90% points. Its count includes its share of the bonds, so a formally empty shell has one too.", "What a shell has below the lowest energy that is counted, as in the 2s bands of N, O and F, is left out, so its count can be short.", "Energies are from the valence-band top, and states are counted down to −12 eV. A shell may have gaps between its marks, so its centre is a mean and needn't be a level. Weight in a distant band can pull a mark far out, and the centre too.", "The shares of the highest filled and the lowest empty state are means over any states that are degenerate with them. Those within 0.3 eV can differ, since a flatter band nearby can outweigh that state.", "The rest of the states lies in shells that aren't named, such as most elements' outer s, or in no orbital, as between the atoms.", "These states are calculated without spin–orbit coupling, which would split Br 4p and Se 4p.", "The remaining notes are on the crystal's structure and ground state.", "In a crystal of molecules, the gap in r²SCAN+rVV10 was typically 35 to 45% narrower than by G₀W₀ in our tests."], "values": {"filled_shells": {"Al 3p": {"electrons_per_atom": 1.0, "centre_eV": -2.64, "lower_mark_eV": -5.2, "upper_mark_eV": -1.2}, "N 2p": {"electrons_per_atom": 3.8, "centre_eV": -4.07, "lower_mark_eV": -7.1, "upper_mark_eV": -1.2}, "Se 4p": {"electrons_per_atom": 3.0, "centre_eV": -3.53, "lower_mark_eV": -6.8, "upper_mark_eV": -0.4}, "Br 4p": {"electrons_per_atom": 5.4, "centre_eV": -1.37, "lower_mark_eV": -3.2, "upper_mark_eV": -0.3}}, "shares_within_0.3_eV_of_the_valence_band_top_percent": {"Br 4p": 86, "Se 4p": 11, "N 2p": 1, "Al 3p": 1, "the rest": 1}, "shares_within_0.3_eV_of_the_conduction_band_bottom_percent": {"Se 4p": 52, "N 2p": 39, "Br 4p": 5, "Al 3p": 1, "the rest": 3}, "shares_of_the_highest_filled_state_percent": {"Br 4p": 83, "Se 4p": 15, "N 2p": 1, "the rest": 1}, "shares_of_the_lowest_empty_state_percent": {"Se 4p": 52, "N 2p": 38, "Br 4p": 5, "Al 3p": 1, "the rest": 4}}, "structure": {"cell": {"a": 7.612, "b": 9.82, "c": 9.891, "beta": 116.22}, "sites": [["Al", "4e", 0.2297, 0.1291, 0.3437], ["N", "4e", 0.1051, 0.0466, 0.4519], ["Se", "4e", 0.1591, 0.5351, 0.13], ["Br", "4e", 0.0568, 0.6718, 0.3716], ["Br", "4e", 0.384, 0.1751, 0.9547], ["Br", "4e", 0.4075, 0.5332, 0.7894]], "relaxed_in": "r²SCAN+rVV10", "starting_structure": "a calculated one from the Materials Project"}, "ground_state": {"method": "r²SCAN+rVV10", "program": "our DFT code", "energy_above_hull_meV_per_atom": 184, "magnetic_order": "none"}, "run_times": {"this_property": ["Our DFT code, r²SCAN+rVV10 single point with density of states (24 atoms, 36 k-points, 336-point k-mesh for the density of states): 59 s on 16 vCPUs (AMD EPYC)."]}}